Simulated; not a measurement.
{"formula": "Cu3POSe3", "space_group": "Cm", "property": "point defect", "of": {"defect": "Mg on Cu's site", "site": ["Cu", "4b", 0.1694, 0.282, 0.5932]}, "method": {"name": "r²SCAN supercell at one k-point, searched from several starting structures in PBEsol, corrected for its size, and set against HSE06's band edges", "program": "VASP 6.6.1, with our DFT code for the band edges and the permittivity, and pydefect 0.10.1 for the correction"}, "notes": ["This Mg has its usual valence at a charge of +1, so at −1 the last electrons may be trapped on the host's atoms beside it, or lie in its own 3s shell. Only the nearest neighbours are listed, so longer bonds may be left out.", "The remaining notes are on the crystal's structure and ground state.", "r²SCAN binds monovalent Cu in oxides too weakly against divalent Cu and the metal, by about 0.1 eV for each Cu atom in our test against measurement. So it makes Cu₂O unstable against CuO and Cu, though the real one is stable.", "r²SCAN puts Cu's and Ag's filled d levels too high, so such a compound's gap is typically 0.6 to 1.1 eV too narrow, and can close."], "caution": "Some of these results are doubtful; see the notes after them.", "structure": {"cell": {"a": 8.215, "b": 7.454, "c": 6.353, "beta": 129.07}, "sites": [["Cu", "2a", 0, 0, 0], ["Cu", "4b", 0.1694, 0.282, 0.5932], ["P", "2a", 0.6441, 0, 0.1264], ["O", "2a", 0.5835, 0, 0.31], ["Se", "2a", 0.9981, 0, 0.364], ["Se", "4b", 0.0346, 0.264, 0.8372]], "relaxed_in": "r²SCAN", "starting_structure": "a calculated one from the Open Quantum Materials Database"}, "values": {"host_band_gap_eV": 1.27, "stable_charges": [1, -1], "transition_levels": [{"charges": "+1/-1", "above_valence_band_eV": 0.83, "below_conduction_band_eV": 0.44}], "formation_energy_with_fermi_level_at_valence_band_top_eV": {"+1": 3.26, "-1": 4.93}, "formation_energy_with_fermi_level_in_mid_gap_eV": 3.89, "growth_for_these_energies": {"favours_the_defect": "most", "chemical_potentials_from_elements_at_0_K_eV": {"Mg": -5.91, "Cu": -0.15}, "in_equilibrium_with": ["the phases into which the crystal would decompose, in its place", "solid CuP₂ from the Materials Project", "solid CuSe from our own calculations", "solid P₂O₅ from the Materials Project", "solid Cu₃PSe₄ from the Materials Project", "solid MgP₄O₁₁ from the Materials Project"]}}, "ground_state": {"method": "r²SCAN", "program": "our DFT code", "energy_above_hull_meV_per_atom": 122, "magnetic_order": "none"}, "notes_on_the_results": {"notes": ["Charges from +1 to −1 were calculated, in a supercell of 48 atoms whose images lie 9.9 Å apart. There, at one mean-value k-point, away from Γ, VASP relaxed 13 defect structures with PBEsol, and then, with r²SCAN, the best at each charge that the defect held. A relaxation stops, often at its first step in the second functional, once it is predicted to gain under 4 meV more in the first or 8 meV in the second, and that gain is counted. One that runs out of steps may have up to 50 meV left. The size correction (after Kumagai and Oba) uses a static permittivity of 9.6 to 15.2 by axis. Of two sites it is on the one that is lowest at a charge of +1, by 0.20 eV in PBEsol. Its other charges were started only there, and on another site its levels may differ.", "Aligned by the mean electrostatic potential, HSE06's valence-band top lies 0.58 eV below r²SCAN's, and its conduction-band bottom 0.20 eV above r²SCAN's, whose gap is 0.49 eV with the supercell's settings. Unless it is said below, a deep level stays put while those edges move, so its depth changes by that edge's shift.", "The level (+1/−1) takes more than one electron at once (negative U), and there the charge 0 lies 0.41 eV higher by a hydrogen-like estimate.", "At a charge of +1, it has 1 O at 1.96 Å and 3 Se at 2.57 to 2.62 Å, where Cu had 1 O at 2.19 Å and 3 Se at 2.38 to 2.44 Å, and lies 0.3 Å off the site. At a charge of −1, it has 1 O at 1.98 Å and 3 Se at 2.59 to 2.69 Å, where Cu had 1 O at 2.19 Å and 3 Se at 2.38 to 2.44 Å (of which 1 Se is now 3.12 Å away), and lies 1.3 Å off the site, and one Se atom has moved 1.2 Å towards the defect's site.", "These energies put the crystal 122 meV per atom above its competing phases of other formulas, so it is taken as level with them, which narrows the chemical potentials' range or fixes them.", "At a charge of −1 at least one starting structure didn't settle, or rearranged the whole cell, and is left out.", "O₂ is taken as no richer than at 1000 K and 1 bar, and all else is at 0 K. No growth is in equilibrium with so unstable a crystal. Its own atoms' chemical potentials are on average 0.12 eV higher than those that are used, and one element's may be many times that, which would shift the formation energies, but not the levels."], "on_the_method": {"known_error": "Twenty donors' levels were 0.15 eV from measured ones on average, but the seven deeper than 0.1 eV were 0.4 off and the worst 1.4; formation energies were 0.5 eV off for Schottky and Frenkel pairs, nearly all in halides, and a like calculation of neutral oxygen vacancies was 0.8 eV off."}}, "run_times": {"this_property": ["Our DFT code, r²SCAN single point (8 atoms, 60 k-points): 7 s on 4 vCPUs (Intel Xeon 6975P-C).", "Our DFT code, HSE06 single point with band energies (8 atoms, 5×5×5 k-mesh, bands at 2 k-points): 2.2 min on 16 vCPUs (AMD EPYC).", "Our DFT code, r²SCAN single point with band energies (8 atoms, 128 k-points, bands at 4 k-points): 18 s on 4 vCPUs (Intel Xeon 6975P-C).", "Our DFT code, r²SCAN DFPT Γ-point phonons, permittivity and Born charges with their ground state (8 atoms, 252 k-points, further k-points of its own for the field's response): 2.5 min on 16 vCPUs (AMD EPYC).", "pydefect, finite-size charge corrections, 15 runs: 2 to 3 s each on 4 vCPUs (AMD EPYC), summing to 40 s.", "Its runs, timed or not, include those on the perfect crystal, and any on an element, but not those behind its hull of competing phases."]}}